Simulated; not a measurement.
{"material": "amorphous Si₇₄Te₂₆ oxide", "family": "optical oxide films and glasses", "design": {"base": "Si", "second": "Te", "second_percent": 26, "third": null, "third_percent": 0, "fourth": null, "fourth_percent": 0}, "nominal_atomic_percent": {"O": 66.67, "Si": 24.67, "Te": 8.67}, "method": "One cell of this glass, which learned potentials quenched from the melt and DFT then relaxed. One cell's values scatter about the glass's. Springs kept the hot anions from pairing. So fast a quench leaves more disorder than a real glass has, and the composition may really crystallise or unmix. VASP then calculated the cells in r²SCAN+rVV10 at one k-point, without spin. A cell counts as relaxed if no force is over 0.15 eV/Å. A learned potential proposes how the ions follow a strain or a field, and directions in which it slides are pinned. That can leave one cell's modulus a fifth too high. The moduli are Voigt's averages, an upper bound. Neighbours are counted within 1.32 times the cation's usual distance to its three nearest anions, and their means are over the cations. The mean bond length averages each kind of bond's median. The formation energy is from the elements' crystals and molecules, whose runs had their own cutoff and k-meshes, with no correction. The electrons' responses are plain r²SCAN's. The spectrum is of independent electrons on a finer mesh, with the empty bands raised by HSE06's shift. Tauc's line is fitted where α is 30,000 to 200,000 per cm, and no gap is given where it ends well below the cells' lowest transitions. The index is at 633 nm, from ε∞ in a finite field, with that spectrum's dispersion.", "check_against_measurements": {"summary": "Against measurements on dense films and bulk glasses of oxides and oxynitrides, this method's mean error, and its root-mean-square error in a change, were: density 1% low and 5% (45 cases); Young's modulus 18% low and 21% (29 cases); index 1% high and 3% (34 cases); dielectric constant κ 3% low and 37% (76 cases); Tauc gap 13% low and 23% (31 cases, and 1 with no value). Over amorphous materials of all sorts, they were 1% high and 2% for 50 bond lengths, and 1% high and 13% for 53 coordination numbers. No formation energy or thermal conductivity was compared.", "properties": {"density": {"bar": "met", "least_change_taken_as_resolved": "12%"}, "Young's modulus": {"bar": "missed, with an error in a change of 21% (23% among films), against a bar of 11% and 64% for predicting no change", "least_change_taken_as_resolved": "26%"}, "refractive index": {"bar": "missed, with an error in a change of 4.1% among films, against a bar of 3.5% and 19% for predicting no change", "least_change_taken_as_resolved": "7%"}, "dielectric constant κ": {"bar": "missed, with an error in a change of 37% (45% among films), against a bar of 15% and 90% for predicting no change", "least_change_taken_as_resolved": "57%"}, "Tauc gap": {"bar": "missed, with an error in a change of 23%, against a bar of 9% and 39% for predicting no change", "least_change_taken_as_resolved": "26%"}, "mean bond length": {"bar": "missed, with an error in a change of 2.7% among films, against a bar of 2% and 22% for predicting no change", "least_change_taken_as_resolved": "4%"}, "mean coordination number": {"bar": "missed, with an error in a change of 13% (15% among films), against a bar of 10% and 69% for predicting no change", "least_change_taken_as_resolved": "17%"}}}, "atoms_in_the_cell": {"O": 68, "Si": 25, "Te": 9}, "density_g_per_cm3": 3.425, "youngs_modulus_gpa": 73.132, "mean_coordination": 4.059, "mean_bond_length_angstrom": 1.719, "formation_energy_ev_per_atom": -2.459, "bulk_modulus_gpa": 44.121, "shear_modulus_gpa": 29.881, "failures": [], "structure_from_the_learned_potential": {"cubic_cell_side_angstrom": 11.232, "positions_angstrom": {"O": [[3.81, 10.934, 6.855], [10.921, 0.216, 7.362], [10.322, 8.891, 6.559], [5.021, 11.162, 9.181], [4.542, 0.668, 0.484], [1.428, 4.26, 4.295], [5.048, 6.677, 5.241], [3.349, 3.693, 0.183], [3.706, 10.168, 2.316], [3.936, 6.254, 10.199], [1.728, 8.462, 9.137], [8.25, 4.89, 1.944], [6.341, 0.531, 6.979], [10.914, 10.722, 4.883], [2.689, 4.223, 8.947], [3.3, 1.596, 2.664], [7.38, 1.22, 4.566], [0.772, 0.258, 9.729], [3.785, 4.443, 5.672], [5.205, 2.586, 4.576], [10.457, 3.483, 5.571], [6.884, 2.163, 9.833], [9.827, 6.274, 3.521], [6.869, 7.244, 10.06], [10.907, 1.486, 0.822], [7.196, 6.509, 3.641], [10.482, 9.206, 9.252], [4.065, 6.113, 7.624], [2.264, 11.196, 4.78], [2.1, 5.665, 1.393], [5.678, 0.493, 2.839], [1.476, 3.204, 1.808], [5.224, 4.166, 9.08], [2.931, 10.296, 10.455], [7.755, 4.608, 9.185], [6.766, 2.814, 2.49], [9.27, 6.783, 8.957], [8.505, 2.634, 0.504], [0.426, 7.908, 4.453], [2.354, 8.001, 0.286], [5.531, 8.326, 3.197], [6.45, 4.191, 0.201], [8.039, 9.065, 8.008], [8.211, 4.35, 4.604], [3.133, 1.693, 9.72], [0.73, 11.016, 2.545], [9.335, 0.468, 2.734], [7.012, 8.383, 5.504], [0.612, 1.808, 4.238], [7.024, 6.715, 7.506], [9.247, 1.011, 9.652], [2.963, 7.719, 2.83], [5.573, 9.171, 7.532], [8.677, 11.03, 6.251], [3.75, 4.203, 2.872], [0.382, 7.572, 1.956], [9.944, 10.194, 0.901], [8.239, 2.479, 6.631], [4.965, 8.502, 0.382], [7.847, 8.285, 1.063], [7.607, 0.072, 0.287], [3.867, 9.218, 4.83], [0.892, 3.024, 10.38], [2.432, 6.815, 5.718], [1.767, 9.291, 6.519], [10.386, 3.469, 2.902], [8.988, 5.028, 7.013], [9.481, 8.86, 3.129]], "Si": [[7.642, 1.02, 6.132], [8.192, 5.794, 8.189], [6.887, 8.297, 7.121], [3.901, 0.377, 10.278], [3.78, 6.004, 6.009], [10.586, 7.699, 3.243], [6.555, 3.761, 9.855], [10.608, 0.212, 1.773], [3.984, 5.202, 8.944], [6.218, 1.803, 3.621], [4.228, 0.468, 2.077], [10.181, 10.458, 6.272], [5.229, 10.78, 7.626], [0.842, 0.254, 4.106], [2.495, 3.127, 10.14], [2.757, 4.202, 1.602], [6.181, 7.463, 4.437], [7.47, 3.614, 1.33], [1.955, 7.237, 1.673], [2.934, 10.128, 5.765], [0.139, 3.341, 4.228], [8.934, 3.806, 5.951], [3.988, 8.899, 3.244], [8.421, 5.481, 3.461], [8.026, 1.381, 10.724]], "Te": [[8.289, 10.108, 2.05], [3.284, 3.054, 4.396], [3.647, 8.242, 10.059], [11.01, 3.376, 1.031], [0.801, 9.606, 10.347], [0.738, 7.696, 6.313], [6.348, 7.216, 0.634], [8.714, 8.483, 9.691], [10.898, 1.444, 8.794]]}}, "structure_relaxed_by_dft": {"cubic_cell_side_angstrom": 11.252, "positions_angstrom": {"O": [[3.817, 10.935, 6.895], [10.896, 0.202, 7.392], [10.335, 8.898, 6.568], [5.038, 11.181, 9.215], [4.493, 0.679, 0.49], [1.425, 4.269, 4.282], [5.061, 6.715, 5.259], [3.36, 3.685, 0.18], [3.705, 10.187, 2.329], [3.945, 6.266, 10.216], [1.721, 8.444, 9.169], [8.249, 4.914, 1.948], [6.346, 0.534, 6.995], [10.931, 10.759, 4.903], [2.707, 4.229, 8.962], [3.259, 1.591, 2.697], [7.364, 1.22, 4.569], [0.756, 0.244, 9.727], [3.781, 4.483, 5.649], [5.183, 2.591, 4.582], [10.47, 3.461, 5.547], [6.908, 2.167, 9.856], [9.846, 6.293, 3.526], [6.919, 7.215, 10.104], [10.949, 1.481, 0.848], [7.216, 6.536, 3.67], [10.518, 9.213, 9.254], [4.067, 6.126, 7.632], [2.254, 11.229, 4.823], [2.147, 5.686, 1.392], [5.659, 0.517, 2.834], [1.462, 3.232, 1.793], [5.252, 4.189, 9.09], [2.921, 10.31, 10.433], [7.793, 4.6, 9.198], [6.756, 2.835, 2.497], [9.318, 6.769, 8.936], [8.52, 2.636, 0.53], [0.422, 7.934, 4.475], [2.383, 8.031, 0.299], [5.55, 8.371, 3.232], [6.469, 4.198, 0.195], [8.072, 9.07, 8.078], [8.233, 4.347, 4.589], [3.139, 1.693, 9.711], [0.725, 10.997, 2.561], [9.35, 0.468, 2.74], [7.044, 8.405, 5.54], [0.618, 1.812, 4.182], [7.048, 6.728, 7.536], [9.293, 1.045, 9.7], [2.989, 7.736, 2.842], [5.611, 9.196, 7.562], [8.669, 11.029, 6.246], [3.75, 4.181, 2.873], [0.402, 7.579, 1.972], [9.956, 10.208, 0.901], [8.256, 2.466, 6.623], [4.995, 8.531, 0.343], [7.815, 8.327, 1.091], [7.638, 0.072, 0.297], [3.86, 9.251, 4.851], [0.902, 3.006, 10.401], [2.441, 6.867, 5.727], [1.754, 9.311, 6.541], [10.404, 3.491, 2.873], [8.988, 5.016, 6.997], [9.516, 8.887, 3.112]], "Si": [[7.642, 1.01, 6.132], [8.217, 5.785, 8.19], [6.922, 8.317, 7.162], [3.893, 0.375, 10.287], [3.783, 6.042, 6.015], [10.612, 7.72, 3.252], [6.579, 3.768, 9.869], [10.627, 0.198, 1.783], [4.0, 5.216, 8.956], [6.207, 1.818, 3.625], [4.202, 0.477, 2.087], [10.18, 10.468, 6.28], [5.244, 10.798, 7.657], [0.846, 0.252, 4.112], [2.506, 3.125, 10.149], [2.76, 4.203, 1.596], [6.206, 7.497, 4.464], [7.478, 3.627, 1.34], [1.98, 7.254, 1.682], [2.928, 10.151, 5.798], [0.135, 3.343, 4.2], [8.948, 3.792, 5.937], [4.0, 8.926, 3.266], [8.435, 5.502, 3.466], [8.049, 1.388, 10.756]], "Te": [[8.306, 10.138, 2.049], [3.275, 3.077, 4.413], [3.653, 8.243, 10.084], [11.027, 3.365, 1.012], [0.814, 9.621, 10.348], [0.739, 7.717, 6.325], [6.357, 7.238, 0.636], [8.789, 8.442, 9.713], [10.919, 1.439, 8.797]]}}, "run_times": ["melt and quench on the learned potential PET-MAD-S 1.6 (with VASP's single points, to correct its pressure), 6 runs (99 to 102 atoms): 6,871 to 13,885 s each on 4 vCPUs (AMD EPYC).", "r²SCAN+rVV10 relaxation in VASP, 6 runs (99 to 102 atoms): 320 to 1,642 s each on 16 vCPUs (AMD EPYC, Intel Xeon).", "r²SCAN response to a field in VASP, 4 runs (99 to 102 atoms): 843 to 2,171 s each on 16 vCPUs (AMD EPYC, Intel Xeon).", "r²SCAN response to a field in VASP (again, by damped steps, as the Born charges had missed their sum rule), 3 runs (102 atoms): 1,614 to 2,614 s each on 16 vCPUs (AMD EPYC).", "r²SCAN+rVV10 force constants in VASP, 4 runs (99 to 102 atoms): 627 to 770 s each on 16 vCPUs (AMD EPYC, Intel Xeon).", "r²SCAN+rVV10 elastic constants in VASP, 6 runs (99 to 102 atoms): 816 to 1,845 s each on 16 vCPUs (AMD EPYC).", "HSE06 levels in VASP, 4 runs (99 to 102 atoms): 126 to 230 s each on 16 vCPUs (AMD EPYC).", "r²SCAN optical spectrum in VASP, 4 runs (99 to 102 atoms): 569 to 1,023 s each on 16 vCPUs (AMD EPYC, Intel Xeon)."]}